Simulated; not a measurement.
{"series": "Core levels after adsorption of compounds of Al on bare Ir(111)", "what_changes": "the ligands", "about": "These values are gathered from the members' own records, and the series may have further members that aren't given here. A pair of members is compared in the methods that have both. The methods disagree on it if two put it in opposite orders, each by more than any stated margin, and it's otherwise too close to tell if one is within that margin. Signs are counted likewise. A percentage is null where the mean size is within the margin. Agreement between methods doesn't show that they're right.", "quantities": [{"quantity": "Al 2p3/2 binding energy from the Fermi level, in eV", "methods_and_checks": ["Plane-wave PAW DFT in VASP 6.6.1, as the difference of total energies with and without a core hole, corrected on a surface for the hole's periodic images. Each functional takes the same structure, which r²SCAN+rVV10 in our DFT code relaxed, mostly from a learned potential's proposal. Each element's binding energies are tied to one measured line, so the functionals' agreement on their size shows little, and it's their changes between members that test them. The runs have a frozen core, and on our test molecules r²SCAN's 2p shifts of Al, Si, P and S were on average 6 to 7% larger than all-electron PySCF's, by up to 0.6 eV, and some metals' were off by as large a share or more. A small shift whose initial- and final-state parts nearly cancel can be off by a larger one. A member with unlike atoms of an element gives the sort that its note names. Unless the quantity names an element, that atom can be of another element from one member to the next, as the one that binds comes first. Outside metals each face has its own zero, its vacuum level, so a change of binding energy between faces includes that of their potentials, and spectra wouldn't show it as it stands. Members can differ in their site and coverage, and their own records have the known errors."], "members": [{"member": "AlCl3", "note": "2p3/2 of Al in AlCl3, bonded to 3 Cl, and to Ir of the surface; its sort is unchecked against measurements", "r²SCAN": 73.53, "RPBE": 73.49, "PBEsol": 73.4}, {"member": "AlMeCl2", "note": "2p3/2 of Al in AlMeCl2, bonded to 2 Cl and C, and to 3 Ir of the surface; its sort is unchecked against measurements", "r²SCAN": 73.54, "RPBE": 73.5, "PBEsol": 73.41}, {"member": "AlHMe2", "note": "2p3/2 of Al in AlHMe2, bonded to H and 2 C; its own record has a doubt; its sort is unchecked against measurements", "r²SCAN": 73.28, "RPBE": 73.24, "PBEsol": 73.16}, {"member": "AlMe2Cl", "note": "2p3/2 of Al in AlMe2Cl, bonded to 2 C and Cl, and to 3 Ir of the surface; its own record has a doubt; its sort is unchecked against measurements", "r²SCAN": 72.93, "RPBE": 72.94, "PBEsol": 72.87}, {"member": "AlMe2(OiPr)", "note": "2p3/2 of Al in AlMe2(OiPr), bonded to O and 2 C, and to 2 Ir of the surface; its own record has a doubt; its sort is unchecked against measurements", "r²SCAN": 72.88, "RPBE": 72.92, "PBEsol": 72.83}, {"member": "AlEt3", "note": "2p3/2 of Al in AlEt3, bonded to 2 C, and to 3 Ir of the surface; its own record has a doubt; its sort is unchecked against measurements", "r²SCAN": 72.83, "RPBE": 72.86, "PBEsol": 72.79}, {"member": "Al(NMe2)3", "note": "2p3/2 of Al in Al(NMe2)3, bonded to 3 N, and to Ir of the surface; its sort is unchecked against measurements", "r²SCAN": 72.46, "RPBE": 72.52, "PBEsol": 72.4}], "agreement": {"margin": 0.1, "all methods": {"on_each_member's_sign": {"agree": 7, "disagree": 0}, "on_each_pair's_order": {"agree": 17, "disagree": 0, "too_close_to_tell": 4}}, "RPBE against r²SCAN": {"on_each_member's_sign": {"agree": 7, "disagree": 0}, "on_each_pair's_order": {"agree": 17, "disagree": 0, "too_close_to_tell": 4}, "mean_difference": 0.00286, "mean_absolute_difference_as_percent_of_the_mean_size": 0.1, "mean_absolute_difference_in_changes_between_members_as_percent_of_their_mean_size": 10.5}, "PBEsol against r²SCAN": {"on_each_member's_sign": {"agree": 7, "disagree": 0}, "on_each_pair's_order": {"agree": 17, "disagree": 0, "too_close_to_tell": 4}, "mean_difference": -0.0843, "mean_absolute_difference_as_percent_of_the_mean_size": 0.1, "mean_absolute_difference_in_changes_between_members_as_percent_of_their_mean_size": 9.7}}}, {"quantity": "shift of the named atom's line from the free molecule's, in eV", "methods_and_checks": ["Plane-wave PAW DFT in VASP 6.6.1, as the difference of total energies with and without a core hole, corrected on a surface for the hole's periodic images. Each functional takes the same structure, which r²SCAN+rVV10 in our DFT code relaxed, mostly from a learned potential's proposal. Each element's binding energies are tied to one measured line, so the functionals' agreement on their size shows little, and it's their changes between members that test them. The runs have a frozen core, and on our test molecules r²SCAN's 2p shifts of Al, Si, P and S were on average 6 to 7% larger than all-electron PySCF's, by up to 0.6 eV, and some metals' were off by as large a share or more. A small shift whose initial- and final-state parts nearly cancel can be off by a larger one. A member with unlike atoms of an element gives the sort that its note names. Unless the quantity names an element, that atom can be of another element from one member to the next, as the one that binds comes first. Outside metals each face has its own zero, its vacuum level, so a change of binding energy between faces includes that of their potentials, and spectra wouldn't show it as it stands. Members can differ in their site and coverage, and their own records have the known errors."], "members": [{"member": "AlCl3", "note": "2p3/2 of Al in AlCl3, bonded to 3 Cl, and to Ir of the surface; counted from free AlCl3's Al bonded to 3 Cl; its sort is unchecked against measurements", "r²SCAN": -3.55, "RPBE": -3.55, "PBEsol": -3.36}, {"member": "AlMeCl2", "note": "2p3/2 of Al in AlMeCl2, bonded to 2 Cl and C, and to 3 Ir of the surface; counted from free AlMeCl2's Al bonded to C and 2 Cl; its sort is unchecked against measurements", "r²SCAN": -2.44, "RPBE": -2.51, "PBEsol": -2.33}, {"member": "AlHMe2", "note": "2p3/2 of Al in AlHMe2, bonded to H and 2 C; counted from free AlHMe2's Al bonded to H and 2 C; its own record has a doubt; its sort is unchecked against measurements", "r²SCAN": -0.96, "RPBE": -1.16, "PBEsol": -0.97}, {"member": "AlMe2Cl", "note": "2p3/2 of Al in AlMe2Cl, bonded to 2 C and Cl, and to 3 Ir of the surface; counted from free AlMe2Cl's Al bonded to 2 C and Cl; its own record has a doubt; its sort is unchecked against measurements", "r²SCAN": -1.97, "RPBE": -2.04, "PBEsol": -1.86}, {"member": "AlMe2(OiPr)", "note": "2p3/2 of Al in AlMe2(OiPr), bonded to O and 2 C, and to 2 Ir of the surface; counted from free AlMe2(OiPr)'s Al bonded to O and 2 C; its own record has a doubt; its sort is unchecked against measurements", "r²SCAN": -0.99, "RPBE": -1.07, "PBEsol": -0.9}, {"member": "AlEt3", "note": "2p3/2 of Al in AlEt3, bonded to 2 C, and to 3 Ir of the surface; counted from free AlEt3's Al bonded to 3 C; its own record has a doubt; its sort is unchecked against measurements", "r²SCAN": -0.51, "RPBE": -0.63, "PBEsol": -0.44}, {"member": "Al(NMe2)3", "note": "2p3/2 of Al in Al(NMe2)3, bonded to 3 N, and to Ir of the surface; counted from free Al(NMe2)3's Al bonded to 3 N; its sort is unchecked against measurements", "r²SCAN": -0.65, "RPBE": -0.73, "PBEsol": -0.51}], "agreement": {"margin": 0.1, "all methods": {"on_each_member's_sign": {"agree": 7, "disagree": 0}, "on_each_pair's_order": {"agree": 19, "disagree": 0, "too_close_to_tell": 2}}, "RPBE against r²SCAN": {"on_each_member's_sign": {"agree": 7, "disagree": 0}, "on_each_pair's_order": {"agree": 19, "disagree": 0, "too_close_to_tell": 2}, "mean_difference": -0.0886, "mean_absolute_difference_as_percent_of_the_mean_size": 5.6, "mean_absolute_difference_in_changes_between_members_as_percent_of_their_mean_size": 5.2}, "PBEsol against r²SCAN": {"on_each_member's_sign": {"agree": 7, "disagree": 0}, "on_each_pair's_order": {"agree": 19, "disagree": 0, "too_close_to_tell": 2}, "mean_difference": 0.1, "mean_absolute_difference_as_percent_of_the_mean_size": 6.5, "mean_absolute_difference_in_changes_between_members_as_percent_of_their_mean_size": 5.5}}}, {"quantity": "Cl 2p3/2 binding energy from the Fermi level, in eV", "methods_and_checks": ["Plane-wave PAW DFT in VASP 6.6.1, as the difference of total energies with and without a core hole, corrected on a surface for the hole's periodic images. Each functional takes the same structure, which r²SCAN+rVV10 in our DFT code relaxed, mostly from a learned potential's proposal. Each element's binding energies are tied to one measured line, so the functionals' agreement on their size shows little, and it's their changes between members that test them. The runs have a frozen core, and on our test molecules r²SCAN's 2p shifts of Al, Si, P and S were on average 6 to 7% larger than all-electron PySCF's, by up to 0.6 eV, and some metals' were off by as large a share or more. A small shift whose initial- and final-state parts nearly cancel can be off by a larger one. A member with unlike atoms of an element gives the sort that its note names. Unless the quantity names an element, that atom can be of another element from one member to the next, as the one that binds comes first. Outside metals each face has its own zero, its vacuum level, so a change of binding energy between faces includes that of their potentials, and spectra wouldn't show it as it stands. Members can differ in their site and coverage, and their own records have the known errors."], "members": [{"member": "AlCl3", "note": "2p3/2 of Cl in AlCl3, bonded to Al, and to Ir of the surface; its sort is unchecked against measurements", "r²SCAN": 198.44, "RPBE": 198.49, "PBEsol": 198.5}, {"member": "AlMeCl2", "note": "2p3/2 of Cl in AlMeCl2, bonded to Al, and to Ir of the surface; its sort is unchecked against measurements", "r²SCAN": 198.51, "RPBE": 198.56, "PBEsol": 198.57}, {"member": "AlMe2Cl", "note": "2p3/2 of Cl in AlMe2Cl, bonded to Al, and to Ir of the surface; its own record has a doubt; its sort is unchecked against measurements", "r²SCAN": 198.47, "RPBE": 198.52, "PBEsol": 198.53}], "agreement": {"margin": 0.1, "all methods": {"on_each_member's_sign": {"agree": 3, "disagree": 0}, "on_each_pair's_order": {"agree": 0, "disagree": 0, "too_close_to_tell": 3}}, "RPBE against r²SCAN": {"on_each_member's_sign": {"agree": 3, "disagree": 0}, "on_each_pair's_order": {"agree": 0, "disagree": 0, "too_close_to_tell": 3}, "mean_difference": 0.05, "mean_absolute_difference_as_percent_of_the_mean_size": 0.0, "mean_absolute_difference_in_changes_between_members_as_percent_of_their_mean_size": null}, "PBEsol against r²SCAN": {"on_each_member's_sign": {"agree": 3, "disagree": 0}, "on_each_pair's_order": {"agree": 0, "disagree": 0, "too_close_to_tell": 3}, "mean_difference": 0.06, "mean_absolute_difference_as_percent_of_the_mean_size": 0.0, "mean_absolute_difference_in_changes_between_members_as_percent_of_their_mean_size": null}}}, {"quantity": "shift from the substrate's own line, of a surface atom that the species has changed, in eV", "methods_and_checks": ["Plane-wave PAW DFT in VASP 6.6.1, as the difference of total energies with and without a core hole, corrected on a surface for the hole's periodic images. Each functional takes the same structure, which r²SCAN+rVV10 in our DFT code relaxed, mostly from a learned potential's proposal. Each element's binding energies are tied to one measured line, so the functionals' agreement on their size shows little, and it's their changes between members that test them. The runs have a frozen core, and on our test molecules r²SCAN's 2p shifts of Al, Si, P and S were on average 6 to 7% larger than all-electron PySCF's, by up to 0.6 eV, and some metals' were off by as large a share or more. A small shift whose initial- and final-state parts nearly cancel can be off by a larger one. A member with unlike atoms of an element gives the sort that its note names. Unless the quantity names an element, that atom can be of another element from one member to the next, as the one that binds comes first. Outside metals each face has its own zero, its vacuum level, so a change of binding energy between faces includes that of their potentials, and spectra wouldn't show it as it stands. Members can differ in their site and coverage, and their own records have the known errors."], "members": [{"member": "AlCl3", "note": "4f7/2 of surface Ir bonded to 9 Ir, and to Al of the species; its sort is unchecked against measurements", "r²SCAN": -0.48, "RPBE": -0.47, "PBEsol": -0.48}, {"member": "AlMeCl2", "note": "4f7/2 of surface Ir bonded to 9 Ir, and to C and Al of the species; its sort is unchecked against measurements", "r²SCAN": -0.25, "RPBE": -0.26, "PBEsol": -0.27}, {"member": "AlHMe2", "note": "4f7/2 of surface Ir bonded to H and 9 Ir; its own record has a doubt; its sort is unchecked against measurements", "r²SCAN": -0.3, "RPBE": -0.3, "PBEsol": -0.28}, {"member": "AlMe2Cl", "note": "4f7/2 of surface Ir bonded to 9 Ir, and to C and Al of the species; its own record has a doubt; its sort is unchecked against measurements", "r²SCAN": -0.26, "RPBE": -0.27, "PBEsol": -0.28}, {"member": "AlMe2(OiPr)", "note": "4f7/2 of surface Ir bonded to 9 Ir, and to O of the species; its own record has a doubt; its sort is unchecked against measurements", "r²SCAN": -0.08, "RPBE": -0.09, "PBEsol": -0.08}, {"member": "AlEt3", "note": "4f7/2 of surface Ir bonded to 9 Ir, and to C and Al of the species; its own record has a doubt; its sort is unchecked against measurements", "r²SCAN": -0.23, "RPBE": -0.24, "PBEsol": -0.25}, {"member": "Al(NMe2)3", "note": "4f7/2 of surface Ir bonded to 9 Ir, and to N of the species; its sort is unchecked against measurements", "r²SCAN": -0.13, "RPBE": -0.14, "PBEsol": -0.13}], "agreement": {"margin": 0.1, "all methods": {"on_each_member's_sign": {"agree": 6, "disagree": 0, "too_close_to_tell": 1}, "on_each_pair's_order": {"agree": 13, "disagree": 0, "too_close_to_tell": 8}}, "RPBE against r²SCAN": {"on_each_member's_sign": {"agree": 6, "disagree": 0, "too_close_to_tell": 1}, "on_each_pair's_order": {"agree": 13, "disagree": 0, "too_close_to_tell": 8}, "mean_difference": -0.00571, "mean_absolute_difference_as_percent_of_the_mean_size": 3.5, "mean_absolute_difference_in_changes_between_members_as_percent_of_their_mean_size": 5.1}, "PBEsol against r²SCAN": {"on_each_member's_sign": {"agree": 6, "disagree": 0, "too_close_to_tell": 1}, "on_each_pair's_order": {"agree": 13, "disagree": 0, "too_close_to_tell": 8}, "mean_difference": -0.00571, "mean_absolute_difference_as_percent_of_the_mean_size": 4.6, "mean_absolute_difference_in_changes_between_members_as_percent_of_their_mean_size": 11.5}}}, {"quantity": "C 1s binding energy from the Fermi level, in eV", "methods_and_checks": ["Plane-wave PAW DFT in VASP 6.6.1, as the difference of total energies with and without a core hole, corrected on a surface for the hole's periodic images. Each functional takes the same structure, which r²SCAN+rVV10 in our DFT code relaxed, mostly from a learned potential's proposal. Each element's binding energies are tied to one measured line, so the functionals' agreement on their size shows little, and it's their changes between members that test them. The runs have a frozen core, and on our test molecules r²SCAN's 2p shifts of Al, Si, P and S were on average 6 to 7% larger than all-electron PySCF's, by up to 0.6 eV, and some metals' were off by as large a share or more. A small shift whose initial- and final-state parts nearly cancel can be off by a larger one. A member with unlike atoms of an element gives the sort that its note names. Unless the quantity names an element, that atom can be of another element from one member to the next, as the one that binds comes first. Outside metals each face has its own zero, its vacuum level, so a change of binding energy between faces includes that of their potentials, and spectra wouldn't show it as it stands. Members can differ in their site and coverage, and their own records have the known errors."], "members": [{"member": "AlMeCl2", "note": "1s of C in AlMeCl2, bonded to 3 H and Al, and to Ir of the surface; its sort is unchecked against measurements", "r²SCAN": 283.56, "RPBE": 283.63, "PBEsol": 283.65}, {"member": "AlHMe2", "note": "1s of C in AlHMe2, bonded to 3 H and Al; the mean of 1 at 283.23 and 1 at 283.01 in r²SCAN; its own record has a doubt; its sort is unchecked against measurements", "r²SCAN": 283.12, "RPBE": 283.21, "PBEsol": 283.15}, {"member": "AlMe2Cl", "note": "1s of C in AlMe2Cl, bonded to 3 H and Al, and to Ir of the surface; its own record has a doubt; its sort is unchecked against measurements", "r²SCAN": 283.56, "RPBE": 283.64, "PBEsol": 283.65}, {"member": "AlMe2(OiPr)", "note": "1s of C in AlMe2(OiPr), bonded to 3 H and Al, and to Ir of the surface; its own record has a doubt; its sort is unchecked against measurements", "r²SCAN": 283.6, "RPBE": 283.69, "PBEsol": 283.7}, {"member": "AlEt3", "note": "1s of C in AlEt3, bonded to 2 H and C, and to Ir of the surface; its own record has a doubt; its sort is unchecked against measurements", "r²SCAN": 283.9, "RPBE": 283.97, "PBEsol": 284.03}, {"member": "Al(NMe2)3", "note": "1s of C in Al(NMe2)3, bonded to 3 H and N; the mean of 1 at 284.66 and 5 at 284.94 in r²SCAN; its sort is unchecked against measurements", "r²SCAN": 284.89, "RPBE": 284.92, "PBEsol": 284.87}], "agreement": {"margin": 0.1, "all methods": {"on_each_member's_sign": {"agree": 6, "disagree": 0}, "on_each_pair's_order": {"agree": 12, "disagree": 0, "too_close_to_tell": 3}}, "RPBE against r²SCAN": {"on_each_member's_sign": {"agree": 6, "disagree": 0}, "on_each_pair's_order": {"agree": 12, "disagree": 0, "too_close_to_tell": 3}, "mean_difference": 0.0717, "mean_absolute_difference_as_percent_of_the_mean_size": 0.0, "mean_absolute_difference_in_changes_between_members_as_percent_of_their_mean_size": 3.7}, "PBEsol against r²SCAN": {"on_each_member's_sign": {"agree": 6, "disagree": 0}, "on_each_pair's_order": {"agree": 12, "disagree": 0, "too_close_to_tell": 3}, "mean_difference": 0.07, "mean_absolute_difference_as_percent_of_the_mean_size": 0.0, "mean_absolute_difference_in_changes_between_members_as_percent_of_their_mean_size": 9.7}}}]}